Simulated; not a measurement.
{"formula": "Ba2Ge", "space_group": "Pnma", "property": "point defect", "of": {"defect": "C on Ge's site"}, "method": {"name": "r²SCAN supercell at one k-point, searched from several starting structures in PBEsol, corrected for its size, and set against HSE06's band edges", "program": "VASP 6.6.1, with our DFT code for the band edges and the permittivity, and pydefect 0.10.1 for the correction", "known_error": "This sort of defect wasn't checked systematically, but donors' levels deeper than 0.1 eV were 0.4 eV from measured ones on average, and anion vacancies' 0.6 eV; formation energies were 0.5 eV off for Schottky and Frenkel pairs, nearly all in halides, and a like calculation of neutral oxygen vacancies was 0.8 eV off."}, "notes": ["Charges from +4 to −2 were calculated, in a supercell of 48 atoms whose images lie 13.2 Å apart. There, at one mean-value k-point, away from Γ, VASP relaxed 25 defect structures with PBEsol, and then, with r²SCAN, the best at each charge that the defect held. A relaxation stops, often at its first step in the second functional, once it is predicted to gain under 4 meV more in the first or 8 meV in the second, and that gain is counted. One that runs out of steps may have up to 50 meV left. The size correction (after Kumagai and Oba) uses a static permittivity of 25 to 38 by axis, from our DFT code's perturbation theory with r²SCAN. That functional gives this crystal a direct gap of only 0.19 eV, so the permittivity is a rough one, from a coarse k-mesh that avoids the points of high symmetry."], "caution": "Some of these results are doubtful; see the notes after them.", "structure": {"cell": {"a": 8.485, "b": 5.443, "c": 10.143}, "sites": [["Ba", "4c", 0.0173, 0.25, 0.1716], ["Ba", "4c", 0.1466, 0.25, 0.5846], ["Ge", "4c", 0.2491, 0.25, 0.9017]], "relaxed_in": "r²SCAN", "starting_structure": "a measured one from the Crystallography Open Database"}, "values": {"host_band_gap_eV": 0.31, "stable_charges": [2, 1, 0], "further_charges_may_be_stable": true, "transition_levels": [{"charges": "+2/+1", "above_valence_band_eV": 0.03, "below_conduction_band_eV": 0.28}, {"charges": "+1/0", "above_valence_band_eV": null, "below_conduction_band_eV": null}], "formation_energy_with_fermi_level_at_valence_band_top_eV": {"+3": 2.16, "+2": 1.82, "+1": 1.85, "0": null}, "formation_energy_with_fermi_level_in_mid_gap_eV": 2.01, "growth_for_these_energies": {"favours_the_defect": "most", "chemical_potentials_from_elements_at_0_K_eV": {"C": -0.23, "Ge": -1.92}, "in_equilibrium_with": ["elemental Ba", "solid Ba₂C₃ from our own calculations"]}, "unpaired_electrons": {"+2": 2, "+1": 1}}, "ground_state": {"method": "r²SCAN", "program": "our DFT code", "energy_above_hull_meV_per_atom": 0, "magnetic_order": "none"}, "notes_on_the_results": {"notes": ["Aligned by the mean electrostatic potential, HSE06's valence-band top lies 0.15 eV below r²SCAN's, and its conduction-band bottom 0.01 eV above r²SCAN's, whose gap is 0.15 eV with the supercell's settings. Unless it is said below, a deep level stays put while those edges move, so its depth changes by that edge's shift.", "The level (+1/0) isn't given: a further electron may well be held like the one before it, but this method can't show how deeply. It isn't known whether the defect can turn negative.", "At a charge of +1, with one unpaired electron and 47% of the atoms' spin on one C, it has 1 Ge at 1.95 Å and 2 Ba at 2.85 to 3.19 Å, where Ge had 7 Ba at 3.33 to 3.61 Å (of which 5 Ba are now 5.74 to 5.97 Å away), and lies 3.8 Å off the site. At a charge of +2, with two unpaired electrons and 41% of the atoms' spin on one C, it has 1 Ge at 1.93 Å and 2 Ba at 2.89 to 3.21 Å, where Ge had 7 Ba at 3.33 to 3.61 Å (of which 5 Ba are now 5.68 to 5.99 Å away), and lies 3.8 Å off the site.", "That near the valence-band top, and at so high a charge, (+2/+1) may not lie in the gap at all, given the error of the correction for the cell's size.", "These further numbers aren't settled. By r²SCAN's own states, at +4, +3, +2, +1 and 0, (+1/0) lies 0.02 eV inside the conduction band.", "These numbers aren't settled, and are only for information. With the Fermi level at the valence-band top, the formation energy came out at 2.16 eV or less at a charge of 0. A bound isn't a run's energy, but that of the next charge with a weakly bound carrier added.", "With the Fermi level at the valence-band top, the formation energy is 2.92 eV at a charge of +4. By these runs that charge is never stable, and in a larger cell the defect may not keep it.", "At a charge of +3, where it isn't stable, the last carriers may be the band's own, which only so small a cell holds near the defect. The level (+2/+1) lies inside r²SCAN's own valence band, and would leave the gap if it moved with that edge to HSE06's. Each charge's spin was chosen at a k-point that splits degenerate levels, and in PBEsol unless another came close there, so a higher one may be the true one. At a charge of +1 and +2 it has moved so far that it is really an interstitial beside a vacancy. An electron that might trap itself beside it wasn't sought. Only the nearest neighbours are listed, so longer bonds may be left out.", "The remaining notes are on the crystal's structure and ground state.", "In r²SCAN, a gap as narrow as this crystal's is often half the real one, or less."]}, "run_times": {"this_property": ["Our DFT code, r²SCAN single point, 2 runs (12 atoms): 12 s (24 k-points) and 19 s (90 k-points) on 4 vCPUs (AMD EPYC).", "Our DFT code, HSE06 single point with band energies, 2 runs (12 atoms, 32 k-points): 1.9 min (bands at 2 k-points) and 2.0 min (bands at 4 k-points) on 32 vCPUs (AMD EPYC).", "Our DFT code, r²SCAN single point with band energies (12 atoms, 54 k-points, bands at 4 k-points): 17 s on 4 vCPUs (AMD EPYC).", "Our DFT code, r²SCAN DFPT permittivity and Born charges with their ground state (12 atoms, 24 k-points): 3.1 min on 16 vCPUs (AMD EPYC).", "Our DFT code, r²SCAN DFPT Γ-point phonons with their ground state (12 atoms, 24 k-points): 9.8 min on 16 vCPUs (AMD EPYC).", "pydefect, finite-size charge corrections, 25 runs: 2 to 3 s each on 4 vCPUs (AMD EPYC), summing to 53 s.", "Its runs, timed or not, include those on the perfect crystal, and any on an element, but not those behind its hull of competing phases."]}}